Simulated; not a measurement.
{"formula": "AgAu7Ga3", "space_group": "C2/m", "property": "plasma frequency and Fermi velocity", "method": {"name": "r²SCAN", "program": "The DFT code and BoltzTraP2 26.3.1", "known_error": "In our tests on 28 metals, its plasma frequencies missed the measured ones by 13% in the median and were mostly too high, most of all in the magnets Fe and FeSn, at 1.7 and 2.6 times the measured."}, "notes": ["BoltzTraP2 interpolated the bands from 2143 irreducible k-points. The sums over the Fermi surface are at 300 K, without spin–orbit coupling. The plasma frequency is Drude's, unscreened. All electrons are taken to have one mean free path λ, which isn't calculated. Correlations that make electrons heavier are left out."], "values": {"plasma_frequency_eV": 5.69, "rms_fermi_velocity_1e5_m_per_s": 8.8, "resistivity_times_mean_free_path_1e-16_ohm_m2": 14.3, "lowest_plasma_frequency_eV": 5.35, "highest_plasma_frequency_eV": 6.0, "resistivity_times_mean_free_path_along_best_axis_1e-16_ohm_m2": 13.2, "resistivity_times_mean_free_path_along_worst_axis_1e-16_ohm_m2": 16.1}, "structure": {"cell": {"a": 8.366, "b": 9.412, "c": 5.692, "beta": 114.25}, "sites": [["Ag", "2a", 0, 0, 0], ["Au", "2c", 0, 0, 0.5], ["Au", "4i", 0.3173, 0, 0.4549], ["Au", "8j", 0.1773, 0.2694, 0.1791], ["Ga", "2b", 0, 0.5, 0], ["Ga", "4h", 0, 0.2694, 0.5]], "relaxed_in": "r²SCAN", "starting_structure": "a calculated one from the Alexandria database"}, "ground_state": {"method": "r²SCAN", "program": "dft", "energy_above_hull_meV_per_atom": 90, "magnetic_order": "none"}, "notes_on_the_results": {"notes": ["The plasma frequency is 6.00 eV along b, 5.71 at 14° from [10−1] and 5.35 at 10° from [101], with a root mean square of 5.69. On their own k-mesh, these sums have 0.30 states per eV and atom at the Fermi level.", "The resistivity times λ is 13.2 × 10⁻¹⁶ Ω m² along b, 14.0 at 18° from c and 16.1 at 18° from the normal to the bc plane, with a harmonic mean of 14.3."]}, "run_times": {"this_property": ["r²SCAN single point with band energies, 9 runs (11 atoms, 245 k-points): from 20 s (bands at 108 k-points) to 63 s (bands at 320 k-points) on 16 vCPUs (Intel Xeon), summing to 6.2 min.", "BoltzTraP2, band interpolation and Boltzmann transport, 4 runs (11 atoms, 5 bands): from 11 s (108 irreducible k-points) to 34 s (2,143 irreducible k-points) on 4 vCPUs (AMD EPYC), summing to 73 s.", "Together these used 1.7 vCPU-hours."]}}